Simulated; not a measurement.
{"formula": "RuCuZnGa", "space_group": "F-43m", "property": "orbital make-up of the electronic states", "method": {"name": "r²SCAN, with Löwdin's projections of the states", "program": "our DFT code", "known_error": "In our tests on 61 crystals, our DFT code and VASP agreed within 0.05 eV on a centre and 1 point on a share nine times in ten, but another choice of orbitals often changes a share by 10 to 60% of itself, and typically moves a centre by 0.1 eV, or by 0.3 for an early metal's d and 0.7 for a metal's p."}, "notes": ["Our DFT code projects the states on free atoms' orbitals, made orthogonal by Löwdin's method, and our own script averages over energy, so counts and shares are approximate.", "A shell's centre is the mean energy of the middle 80% of its filled states, over all its element's atoms, and its marks are the means around their 10% and 90% points. Its count includes its share of the bonds, so a formally empty shell has one too.", "In our tests against measurement (in arXiv:1505.05245 and arXiv:2007.11150), r²SCAN put the d states of Zn and Cd 1.6 to 3.2 eV too high.", "Energies are from the Fermi level, and states are counted down to −12 eV, or −17 for Zn 3d, Ga 4s and Ga 4p. A shell may have gaps between its marks, so its centre is a mean and needn't be a level. Weight in a distant band can pull a mark far out, and the centre too.", "Densities of states are of both spins, and are converged to about 5%, except beside narrow peaks and in dips. Those at the Fermi level are averaged over about 0.1 eV, so beside a steep edge they take in its tail.", "The rest of the states lies in shells that aren't named, such as most elements' outer s, or in no orbital, as between the atoms. Most metals' empty p shells aren't projected on, so their neighbours' counts and shares take in part of that weight."], "structure": {"cell": {"a": 5.935}, "sites": [["Ru", "4a", 0, 0, 0], ["Cu", "4b", 0.5, 0.5, 0.5], ["Zn", "4c", 0.25, 0.25, 0.25], ["Ga", "4d", 0.75, 0.75, 0.75]], "relaxed_in": "r²SCAN", "starting_structure": "a calculated one from the Open Quantum Materials Database"}, "values": {"filled_shells": {"Ru 4d": {"electrons_per_atom": 7.8, "centre_eV": -2.29, "lower_mark_eV": -5.4, "upper_mark_eV": -0.8}, "Cu 3d": {"electrons_per_atom": 9.7, "centre_eV": -3.72, "lower_mark_eV": -4.8, "upper_mark_eV": -2.6}, "Zn 3d": {"electrons_per_atom": 9.9, "centre_eV": -7.77, "lower_mark_eV": -8.1, "upper_mark_eV": -7.0}, "Ga 4s": {"electrons_per_atom": 1.2, "centre_eV": -7.8, "lower_mark_eV": -9.9, "upper_mark_eV": -4.0}, "Ga 4p": {"electrons_per_atom": 2.6, "centre_eV": -4.33, "lower_mark_eV": -7.8, "upper_mark_eV": -1.3}}, "states_at_the_fermi_level_per_eV_per_atom": 0.38, "mean_states_per_eV_per_atom_in_ranges_from_the_fermi_level": {"−1.5 to 0 eV": 0.64, "−0.3 to 0 eV": 0.34, "0 to 0.3 eV": 0.41, "0 to 1.5 eV": 0.38}, "shares_at_the_fermi_level_percent": {"Ru 4d": 51, "Ga 4p": 21, "Cu 3d": 9, "Ga 4s": 2, "Zn 3d": 1, "the rest": 16}, "states_at_the_fermi_level_per_eV_per_atom_of_its_element": {"Ru 4d": 0.79, "Cu 3d": 0.13, "Zn 3d": 0.015, "Ga 4s": 0.037, "Ga 4p": 0.32}}, "ground_state": {"method": "r²SCAN", "program": "our DFT code", "energy_above_hull_meV_per_atom": 88, "magnetic_order": "none"}, "notes_on_the_results": {"notes": ["Within 1.5 eV of the Fermi level the density of states, per eV and atom and averaged over about 0.1 eV, is highest (1.24) at −1.20 eV. It stays above half of that from −1.98 to −0.88 eV, which reaches beyond those 1.5 eV. Within 1.5 eV of the Fermi level it is lowest (0.25) at −0.60 eV."]}, "run_times": {"this_property": ["Our DFT code, r²SCAN single point with density of states (4 atoms, 10×10×10 k-mesh, 19×19×19 k-mesh for the density of states): 32 s on 4 vCPUs (Intel Xeon)."]}}